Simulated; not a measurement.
{"material": "Mo₂N on In₂AsP(001)", "family": "metallic compounds on III–V and II–VI semiconductors", "design": {"semiconductor": "In2AsP", "face": "(001)", "contact": "Mo2N"}, "name": "Mo₂N on In₂AsP(001)", "semiconductor": "In2AsP", "semiconductor_face": "(001)", "contact": "Mo2N", "contact_structure": "relaxed from COD 1541975", "contact_space_group": "I4_1/amd", "spin": "none, so any magnetic order is left out", "terminating_element": null, "segregated_element": null, "method": "Periodic cells of alternating semiconductor and contact, each with two interfaces and its own orientation of the contact, which takes the strain. The learned potential PET-MAD chose each cell's endings and arrangement. Our DFT code then relaxed all but the semiconductor's middle in r²SCAN (PAW, 480 eV). A barrier joins r²SCAN's Fermi level to the bulk's HSE06 band edges through the electrostatic potential in that middle, with spin–orbit coupling in the valence edge. It and the interface energy are means of the cell's two interfaces. The interface energy is against the bulk semiconductor and the strained contact, whose strain energy is the learned potential's, at the chemical potentials given, which are in the middle of any range that is left free, and against the pure element for any added atoms. That with no reservoir has each cell at the potentials that favour it least, of those that the two crystals allow with the difference between the two mixed elements held as given. A relaxation has settled once its forces are under 0.12 eV/Å and the next step promises under 0.03 eV, or once they are under 0.35 eV/Å and two steps have gained under 0.03 eV.", "check_against_measurements": {"summary": "This method failed its comparison with measurements on such contacts. Against 47 published barriers of cleanly laid contacts on III–V crystals, nearly all pure metals and two on an antimony-covered face, it was 0.30 eV off (root mean square), and 0.19 eV too low on average. The difference between two contacts on one crystal was 0.22 eV off, which is worse than the 0.17 eV of predicting none, though the difference between two semiconductors under one metal did beat that. These compounds, the ordered alloys and interface energies are unchecked. So these values are this method's, and aren't known to be a real contact's.", "properties": {}}, "notes": ["arsenic's chemical potential is against its layers as r²SCAN relaxed them, which lie much further apart than in grey arsenic", "every interface is clean and at 0 K; the search lets the outer 3 to 4 Å of each crystal mix, which for a reactive metal can take up most or all of the contact, as that may be only 11 Å thick", "the search is short and can miss the lowest arrangement, and the barriers have no image lowering or band bending", "the k-mesh is shifted to leave out the zone's centre, so states at a band's very edge aren't sampled; a negative barrier means that the Fermi level lies in the band, and its size is rough", "VASP supplied the band edges' small steps from the k-mesh to the true extrema, and the spin–orbit shift", "the two mixed elements' chemical potentials differ as the energies of formation of InAs and InP do, or as nearly as the contact allows", "In₂AsP is an ordered crystal, which stands for the alloy with equal parts"], "caution": "Some of these results are doubtful; see the notes after them.", "electron_barrier_eV": -0.14, "hole_barrier_eV": 0.89, "hse06_band_gap_eV": 0.75, "interface_energy_J_per_m2": 0.76, "interface_energy_with_no_reservoir_J_per_m2": 0.95, "values_are": "means over the cells", "cells_without_a_result": 0, "barrier_standard_error_eV": 0.14, "barrier_standard_error_is": "from these cells' scatter", "chemical_potentials_against_the_elements_eV": {"In": -0.37, "As": -0.39, "P": -0.37, "Mo": -0.24, "N": -0.48}, "cells": [{"contact_face": "(001)", "contact_strains_percent": [-0.2, -0.2], "area_angstrom2": 36.1, "formula": "As10In18Mo32N16P10", "electron_barrier_eV": -0.28, "hole_barrier_eV": 1.03, "interface_energy_J_per_m2": 0.63, "rough_electron_barriers_at_the_semiconductors_upper_and_lower_faces_from_the_field_in_its_middle_eV": [-0.34, -0.23], "k_mesh": [4, 4, 1], "largest_force_eV_per_angstrom": 0.115, "relaxation_settled": true, "thickest_mixed_layer_angstrom": 0.0, "contact_atoms": 48, "contact_atoms_over_3.6_angstrom_from_the_semiconductors": 32, "structure_from_the_learned_potential": {"lattice_angstrom": [[4.247, 4.248, 0.0], [-4.247, 4.248, 0.0], [-0.001, -2.233, 44.474]], "species": ["Mo", "N", "N", "Mo", "Mo", "Mo", "Mo", "Mo", "Mo", "Mo", "N", "N", "P", "P", "In", "In", "As", "As", "In", "In", "P", "P", "In", "In", "As", "As", "In", "In", "P", "P", "In", "In", "As", "As", "In", "In", "P", "P", "In", "In", "As", "As", "In", "In", "P", "P", "In", "In", "As", "As", "N", "N", "Mo", "Mo", "Mo", "Mo", "Mo", "Mo", "Mo", "Mo", "N", "N", "N", "N", "Mo", "Mo", "Mo", "Mo", "Mo", "Mo", "Mo", "Mo", "N", "N", "N", "N", "Mo", "Mo", "Mo", "Mo", "Mo", "Mo", "Mo", "Mo", "N", "N"], "cartesian_positions_angstrom": [[-2.11, 4.26, -16.974], [2.123, 6.382, -17.15], [2.123, 2.134, -17.15], [2.137, 4.259, -16.978], [0.002, 2.131, -16.93], [0.003, 6.377, -16.93], [-4.244, 4.256, -15.067], [0.006, 4.256, -15.067], [2.126, 6.385, -15.094], [2.126, 2.134, -15.095], [-2.121, 4.258, -14.904], [2.126, 4.258, -14.909], [0.001, 6.38, -13.611], [0.0, 2.131, -13.611], [-4.243, 4.257, -12.015], [0.005, 4.257, -12.016], [2.128, 4.254, -10.509], [-2.119, 4.254, -10.509], [2.123, 2.13, -8.939], [2.123, 6.378, -8.939], [0.0, 6.372, -7.501], [0.0, 2.124, -7.501], [0.0, 0.0, -6.048], [0.0, 4.248, -6.048], [2.124, 4.248, -4.501], [-2.124, 4.248, -4.501], [2.124, 2.124, -2.952], [2.124, 6.372, -2.952], [0.0, 6.372, -1.5], [0.0, 2.124, -1.5], [0.0, 0.0, -0.047], [0.0, 4.248, -0.047], [2.124, 4.248, 1.5], [-2.124, 4.248, 1.5], [2.124, 2.124, 3.048], [2.124, 6.372, 3.048], [0.0, 6.372, 4.501], [0.0, 2.124, 4.501], [0.0, 0.0, 5.954], [0.0, 4.248, 5.954], [2.124, 4.248, 7.501], [-2.124, 4.248, 7.501], [2.117, 2.125, 9.033], [2.117, 6.372, 9.033], [-0.006, 2.117, 10.505], [-0.007, 6.365, 10.505], [0.007, 4.241, 11.912], [-4.239, 4.242, 11.912], [2.128, 4.207, 13.565], [-2.12, 4.208, 13.566], [0.0, 6.369, 15.088], [0.0, 2.121, 15.088], [-2.121, 6.299, 15.211], [2.127, 6.298, 15.211], [0.022, 4.267, 15.273], [0.021, 0.019, 15.273], [-2.116, 4.242, 17.093], [2.131, 4.243, 17.093], [0.003, 2.004, 17.147], [0.004, 6.252, 17.147], [0.002, 4.121, 17.323], [0.002, 8.369, 17.323], [2.128, 4.141, 19.186], [-2.119, 4.141, 19.186], [-2.118, 6.277, 19.342], [2.129, 6.277, 19.341], [0.006, 4.145, 19.431], [0.006, 8.392, 19.431], [0.006, 2.022, 21.141], [0.005, 6.27, 21.141], [-2.12, 4.147, 21.264], [2.128, 4.148, 21.264], [-2.123, 6.267, 21.427], [2.124, 6.267, 21.426], [0.002, 6.269, 23.236], [0.002, 2.021, 23.237], [0.004, 4.148, 23.393], [0.005, 8.396, 23.393], [-2.12, 6.268, 23.517], [2.128, 6.269, 23.517], [-2.12, 4.149, 25.222], [2.127, 4.149, 25.222], [-0.001, 2.024, 25.322], [0.0, 6.272, 25.322], [-0.001, 4.146, 25.473], [-0.002, 8.394, 25.473]]}, "structure_relaxed_in_r2scan": {"lattice_angstrom": [[4.247, 4.248, 0.0], [-4.247, 4.248, 0.0], [0.003, -2.237, 44.553]], "species": ["Mo", "N", "N", "Mo", "Mo", "Mo", "Mo", "Mo", "Mo", "Mo", "N", "N", "P", "P", "In", "In", "As", "As", "In", "In", "P", "P", "In", "In", "As", "As", "In", "In", "P", "P", "In", "In", "As", "As", "In", "In", "P", "P", "In", "In", "As", "As", "In", "In", "P", "P", "In", "In", "As", "As", "N", "N", "Mo", "Mo", "Mo", "Mo", "Mo", "Mo", "Mo", "Mo", "N", "N", "N", "N", "Mo", "Mo", "Mo", "Mo", "Mo", "Mo", "Mo", "Mo", "N", "N", "N", "N", "Mo", "Mo", "Mo", "Mo", "Mo", "Mo", "Mo", "Mo", "N", "N"], "cartesian_positions_angstrom": [[-2.124, 4.248, -16.961], [2.123, 6.372, -17.135], [2.123, 2.124, -17.135], [2.123, 4.248, -16.963], [-0.0, 2.121, -16.91], [-0.0, 6.368, -16.91], [-4.248, 4.247, -15.079], [0.0, 4.246, -15.079], [2.124, 6.375, -15.056], [2.124, 2.125, -15.056], [-2.124, 4.247, -14.889], [2.123, 4.247, -14.892], [-0.0, 6.372, -13.633], [-0.0, 2.124, -13.633], [-4.248, 4.248, -12.024], [-0.0, 4.248, -12.024], [2.123, 4.248, -10.494], [-2.124, 4.248, -10.494], [2.124, 2.124, -8.946], [2.124, 6.372, -8.946], [0.0, 6.372, -7.501], [0.0, 2.124, -7.501], [0.0, 0.0, -6.048], [0.0, 4.248, -6.048], [2.124, 4.248, -4.501], [-2.124, 4.248, -4.501], [2.124, 2.124, -2.952], [2.124, 6.372, -2.952], [0.0, 6.372, -1.5], [0.0, 2.124, -1.5], [0.0, 0.0, -0.047], [0.0, 4.248, -0.047], [2.124, 4.248, 1.5], [-2.124, 4.248, 1.5], [2.124, 2.124, 3.048], [2.124, 6.372, 3.048], [0.0, 6.372, 4.501], [0.0, 2.124, 4.501], [0.0, 0.0, 5.954], [0.0, 4.248, 5.954], [2.124, 4.248, 7.501], [-2.124, 4.248, 7.501], [2.124, 2.124, 9.045], [2.124, 6.372, 9.045], [0.0, 2.121, 10.497], [-0.0, 6.369, 10.497], [0.001, 4.245, 11.938], [-4.246, 4.245, 11.938], [2.125, 4.258, 13.616], [-2.123, 4.258, 13.617], [0.001, 6.393, 15.211], [0.001, 2.145, 15.211], [-2.122, 6.346, 15.33], [2.125, 6.346, 15.33], [0.007, 4.272, 15.418], [0.005, 0.024, 15.418], [-2.12, 4.253, 17.203], [2.127, 4.253, 17.204], [0.001, 2.078, 17.279], [0.002, 6.326, 17.279], [0.002, 4.207, 17.478], [0.002, 8.455, 17.478], [2.125, 4.19, 19.294], [-2.122, 4.19, 19.293], [-2.122, 6.321, 19.369], [2.126, 6.321, 19.369], [0.003, 4.167, 19.591], [0.003, 8.414, 19.591], [0.003, 2.074, 21.234], [0.002, 6.322, 21.233], [-2.12, 4.174, 21.439], [2.127, 4.174, 21.439], [-2.122, 6.301, 21.501], [2.125, 6.301, 21.501], [0.002, 6.268, 23.34], [0.002, 2.02, 23.341], [0.001, 4.149, 23.437], [0.001, 8.397, 23.437], [-2.12, 6.259, 23.605], [2.127, 6.258, 23.605], [-2.121, 4.152, 25.295], [2.126, 4.15, 25.295], [0.005, 2.02, 25.465], [0.004, 6.268, 25.464], [0.002, 4.143, 25.563], [0.002, 8.391, 25.563]]}}, {"contact_face": "(001)", "contact_strains_percent": [-0.2, -0.2], "area_angstrom2": 90.2, "formula": "As26In45Mo80N40P26", "electron_barrier_eV": 0.0, "hole_barrier_eV": 0.75, "interface_energy_J_per_m2": 0.89, "k_mesh": [4, 4, 1], "largest_force_eV_per_angstrom": 0.117, "relaxation_settled": true, "thickest_mixed_layer_angstrom": 0.0, "contact_atoms": 120, "contact_atoms_over_3.6_angstrom_from_the_semiconductors": 84, "structure_from_the_learned_potential": {"lattice_angstrom": [[-8.495, 4.248, 0.0], [-4.247, -8.496, 0.0], [4.941, 1.616, 45.416]], "species": ["Mo", "Mo", "N", "N", "N", "N", "N", "Mo", "Mo", "Mo", "Mo", "Mo", "Mo", "Mo", "Mo", "Mo", "Mo", "Mo", "N", "Mo", "Mo", "Mo", "N", "Mo", "Mo", "Mo", "Mo", "N", "N", "N", "P", "P", "P", "P", "P", "P", "In", "In", "In", "In", "In", "As", "As", "As", "As", "As", "In", "In", "In", "In", "In", "P", "P", "P", "P", "P", "In", "In", "In", "In", "In", "As", "As", "As", "As", "As", "In", "In", "In", "In", "In", "P", "P", "P", "P", "P", "In", "In", "In", "In", "In", "As", "As", "As", "As", "As", "In", "In", "In", "In", "In", "P", "P", "P", "P", "P", "In", "In", "In", "In", "In", "As", "As", "As", "As", "As", "In", "In", "In", "In", "In", "P", "P", "P", "P", "P", "In", "In", "In", "In", "In", "As", "As", "As", "As", "As", "As", "N", "N", "N", "N", "Mo", "Mo", "Mo", "Mo", "Mo", "N", "Mo", "Mo", "Mo", "Mo", "Mo", "Mo", "Mo", "Mo", "Mo", "Mo", "Mo", "Mo", "Mo", "Mo", "Mo", "N", "N", "N", "N", "N", "N", "N", "N", "N", "N", "Mo", "Mo", "Mo", "Mo", "Mo", "Mo", "Mo", "Mo", "Mo", "Mo", "Mo", "Mo", "Mo", "Mo", "Mo", "Mo", "Mo", "Mo", "Mo", "Mo", "N", "N", "N", "N", "N", "N", "N", "N", "N", "N", "Mo", "Mo", "Mo", "Mo", "Mo", "Mo", "Mo", "Mo", "Mo", "Mo", "Mo", "Mo", "Mo", "Mo", "Mo", "Mo", "Mo", "Mo", "Mo", "Mo", "N", "N", "N", "N", "N"], "cartesian_positions_angstrom": [[-7.993, -3.021, -17.493], [-4.636, -0.47, -17.457], [-3.742, -5.131, -17.62], [-6.304, -1.775, -17.596], [-2.903, 0.805, -17.562], [-8.842, 1.668, -17.534], [-9.717, -4.293, -17.575], [-2.031, -3.89, -17.411], [-5.42, -6.431, -17.439], [-7.127, 2.94, -17.358], [-7.477, -0.014, -17.374], [-8.351, -5.902, -17.374], [-1.541, -0.815, -17.261], [-10.953, -2.574, -17.342], [-4.919, -3.411, -17.329], [-3.398, -2.221, -15.538], [-9.161, -1.32, -15.524], [-6.818, -4.776, -15.576], [-4.508, -0.385, -15.437], [-8.771, 1.527, -15.502], [-3.624, -5.249, -15.517], [-2.904, 0.975, -15.521], [-7.859, -3.018, -15.441], [-6.174, -1.635, -15.509], [-5.858, 1.28, -15.454], [-9.645, -4.288, -15.487], [-4.056, -8.005, -15.464], [-5.429, -6.3, -15.376], [-2.045, -3.915, -15.3], [-7.136, 2.98, -15.284], [-1.618, -0.866, -14.521], [-7.507, -0.062, -14.123], [-8.434, -6.031, -13.918], [-9.793, -2.592, -13.519], [-4.732, -2.316, -13.493], [-3.435, -6.68, -13.336], [-4.303, -0.122, -12.156], [-4.234, -4.396, -12.11], [-8.51, 3.749, -12.021], [-8.61, -4.304, -11.932], [-8.39, 0.833, -11.901], [-10.579, 0.041, -10.597], [-6.378, -4.288, -10.55], [-2.168, 0.031, -10.591], [-6.328, 0.05, -10.466], [-10.696, -4.3, -10.373], [-6.353, 2.1, -8.862], [-10.605, -2.078, -8.976], [-6.382, -6.388, -8.96], [-6.371, -2.13, -8.972], [-2.152, -2.101, -8.983], [-8.495, -6.372, -7.501], [-8.495, -2.124, -7.501], [-4.247, -6.372, -7.501], [-4.247, -2.124, -7.501], [-8.495, 2.124, -7.501], [-8.495, -4.248, -6.048], [-8.495, 0.0, -6.048], [-4.247, -4.248, -6.048], [-4.247, 0.0, -6.048], [0.0, 0.0, -6.048], [-10.618, -4.248, -4.501], [-10.618, 0.0, -4.501], [-6.371, -4.248, -4.501], [-6.371, 0.0, -4.501], [-2.124, 0.0, -4.501], [-6.371, 2.124, -2.952], [-10.618, -2.124, -2.952], [-6.371, -6.372, -2.952], [-6.371, -2.124, -2.952], [-2.124, -2.124, -2.952], [-8.495, -6.372, -1.5], [-8.495, -2.124, -1.5], [-4.247, -6.372, -1.5], [-4.247, -2.124, -1.5], [-8.495, 2.124, -1.5], [-8.495, -4.248, -0.047], [-8.495, 0.0, -0.047], [-4.247, -4.248, -0.047], [-4.247, 0.0, -0.047], [0.0, 0.0, -0.047], [-10.618, -4.248, 1.5], [-10.618, 0.0, 1.5], [-6.371, -4.248, 1.5], [-6.371, 0.0, 1.5], [-2.124, 0.0, 1.5], [-6.371, 2.124, 3.048], [-10.618, -2.124, 3.048], [-6.371, -6.372, 3.048], [-6.371, -2.124, 3.048], [-2.124, -2.124, 3.048], [-8.495, -6.372, 4.501], [-8.495, -2.124, 4.501], [-4.247, -6.372, 4.501], [-4.247, -2.124, 4.501], [-8.495, 2.124, 4.501], [-8.495, -4.248, 5.954], [-8.495, 0.0, 5.954], [-4.247, -4.248, 5.954], [-4.247, 0.0, 5.954], [0.0, 0.0, 5.954], [-10.618, -4.248, 7.501], [-10.618, 0.0, 7.501], [-6.371, -4.248, 7.501], [-6.371, 0.0, 7.501], [-2.124, 0.0, 7.501], [-6.427, 2.127, 9.058], [-10.604, -2.138, 9.091], [-6.395, -6.394, 8.981], [-6.394, -2.091, 9.04], [-2.086, -2.118, 9.041], [-4.308, -6.423, 10.434], [-4.235, -2.121, 10.453], [-8.513, -6.358, 10.455], [-8.513, 2.16, 10.621], [-8.456, -2.143, 10.622], [-3.915, 0.011, 11.798], [-7.633, -4.318, 11.805], [-4.758, -4.255, 11.833], [-8.67, 0.002, 12.055], [-4.25, -8.417, 12.074], [-11.015, -0.623, 13.343], [-10.841, -2.985, 13.613], [-2.126, 0.004, 13.732], [-7.143, 0.707, 14.108], [-8.173, -5.278, 14.208], [-4.746, -2.571, 14.257], [-5.046, -5.638, 15.529], [-7.788, -2.262, 15.54], [-1.714, -3.028, 15.642], [-11.155, -4.825, 15.692], [-6.41, -3.939, 15.691], [-3.43, -4.257, 15.758], [-8.922, -0.476, 15.782], [-6.769, -6.83, 15.769], [-9.396, -3.618, 15.772], [-4.31, 0.324, 15.806], [-6.121, -1.012, 15.787], [-5.537, 1.975, 15.83], [-2.997, -1.28, 15.825], [-8.457, 2.299, 15.841], [-3.742, -7.272, 15.846], [-10.729, -1.859, 17.573], [-1.299, -0.114, 17.604], [-4.719, -2.665, 17.609], [-8.111, -5.212, 17.626], [-7.669, -2.257, 17.628], [-7.335, 0.69, 17.639], [-5.179, -5.572, 17.633], [-1.768, -3.07, 17.71], [-11.077, -4.78, 17.75], [-4.283, 0.331, 17.862], [-5.995, -0.962, 17.831], [-6.817, -6.886, 17.836], [-9.38, -3.494, 17.854], [-3.448, -4.366, 17.867], [-8.548, 2.443, 17.881], [-8.107, -5.191, 19.706], [-7.263, 0.742, 19.723], [-10.656, -1.797, 19.695], [-1.311, -0.1, 19.709], [-4.716, -2.657, 19.685], [-5.539, 2.002, 19.86], [-8.965, -0.537, 19.884], [-3.841, -7.353, 19.847], [-3.019, -1.37, 19.836], [-6.4, -3.93, 19.863], [-9.397, -3.503, 19.952], [-8.535, 2.443, 19.961], [-3.442, -4.361, 19.957], [-6.868, -6.924, 19.932], [-5.974, -0.946, 19.935], [-11.083, -4.776, 21.662], [-1.743, -3.084, 21.664], [-5.125, -5.62, 21.656], [-4.288, 0.316, 21.655], [-7.688, -2.237, 21.673], [-10.686, -1.808, 21.78], [-1.333, -0.113, 21.783], [-4.738, -2.669, 21.776], [-8.132, -5.211, 21.784], [-7.284, 0.731, 21.796], [-8.982, -0.55, 21.959], [-3.883, -7.339, 21.939], [-3.038, -1.397, 21.928], [-6.434, -3.947, 21.95], [-5.583, 2.003, 21.948], [-7.709, -2.242, 23.768], [-11.098, -4.781, 23.762], [-1.759, -3.089, 23.749], [-5.159, -5.638, 23.737], [-4.305, 0.315, 23.747], [-9.388, -3.525, 23.948], [-8.539, 2.431, 23.898], [-3.444, -4.372, 23.893], [-6.844, -6.908, 23.912], [-5.993, -0.97, 23.904], [-8.99, -0.551, 24.041], [-3.885, -7.34, 24.032], [-3.045, -1.398, 24.023], [-6.453, -3.952, 24.037], [-5.578, 2.012, 24.034], [-10.687, -1.823, 25.759], [-1.344, -0.138, 25.733], [-4.721, -2.656, 25.739], [-8.135, -5.213, 25.771], [-7.281, 0.728, 25.722], [-1.77, -3.085, 25.833], [-5.173, -5.655, 25.817], [-4.322, 0.293, 25.836], [-7.731, -2.246, 25.86], [-11.102, -4.789, 25.856], [-8.569, 2.417, 25.972], [-3.488, -4.384, 25.961], [-6.88, -6.929, 25.983], [-6.028, -0.987, 25.974], [-9.424, -3.528, 26.054]]}, "structure_relaxed_in_r2scan": {"lattice_angstrom": [[-8.495, 4.248, 0.0], [-4.247, -8.496, 0.0], [4.976, 1.603, 45.483]], "species": ["Mo", "Mo", "N", "N", "N", "N", "N", "Mo", "Mo", "Mo", "Mo", "Mo", "Mo", "Mo", "Mo", "Mo", "Mo", "Mo", "N", "Mo", "Mo", "Mo", "N", "Mo", "Mo", "Mo", "Mo", "N", "N", "N", "P", "P", "P", "P", "P", "P", "In", "In", "In", "In", "In", "As", "As", "As", "As", "As", "In", "In", "In", "In", "In", "P", "P", "P", "P", "P", "In", "In", "In", "In", "In", "As", "As", "As", "As", "As", "In", "In", "In", "In", "In", "P", "P", "P", "P", "P", "In", "In", "In", "In", "In", "As", "As", "As", "As", "As", "In", "In", "In", "In", "In", "P", "P", "P", "P", "P", "In", "In", "In", "In", "In", "As", "As", "As", "As", "As", "In", "In", "In", "In", "In", "P", "P", "P", "P", "P", "In", "In", "In", "In", "In", "As", "As", "As", "As", "As", "As", "N", "N", "N", "N", "Mo", "Mo", "Mo", "Mo", "Mo", "N", "Mo", "Mo", "Mo", "Mo", "Mo", "Mo", "Mo", "Mo", "Mo", "Mo", "Mo", "Mo", "Mo", "Mo", "Mo", "N", "N", "N", "N", "N", "N", "N", "N", "N", "N", "Mo", "Mo", "Mo", "Mo", "Mo", "Mo", "Mo", "Mo", "Mo", "Mo", "Mo", "Mo", "Mo", "Mo", "Mo", "Mo", "Mo", "Mo", "Mo", "Mo", "N", "N", "N", "N", "N", "N", "N", "N", "N", "N", "Mo", "Mo", "Mo", "Mo", "Mo", "Mo", "Mo", "Mo", "Mo", "Mo", "Mo", "Mo", "Mo", "Mo", "Mo", "Mo", "Mo", "Mo", "Mo", "Mo", "N", "N", "N", "N", "N"], "cartesian_positions_angstrom": [[-7.943, -2.934, -17.642], [-4.577, -0.407, -17.52], [-3.676, -5.055, -17.704], [-6.233, -1.685, -17.662], [-2.828, 0.836, -17.638], [-8.778, 1.73, -17.578], [-9.645, -4.226, -17.664], [-1.98, -3.813, -17.494], [-5.388, -6.356, -17.579], [-7.072, 3.011, -17.463], [-7.445, 0.042, -17.387], [-8.3, -5.835, -17.494], [-1.523, -0.755, -17.318], [-10.912, -2.49, -17.434], [-4.905, -3.381, -17.391], [-3.342, -2.165, -15.59], [-9.167, -1.302, -15.628], [-6.777, -4.737, -15.708], [-4.528, -0.37, -15.484], [-8.89, 1.56, -15.558], [-3.626, -5.203, -15.606], [-2.996, 1.014, -15.582], [-7.872, -2.983, -15.609], [-6.166, -1.646, -15.568], [-5.799, 1.381, -15.544], [-9.647, -4.256, -15.572], [-3.997, -7.95, -15.572], [-5.427, -6.3, -15.525], [-2.072, -3.899, -15.359], [-7.136, 3.019, -15.384], [-1.583, -0.765, -14.547], [-7.49, 0.036, -14.246], [-8.368, -5.88, -14.007], [-9.783, -2.607, -13.598], [-4.706, -2.393, -13.558], [-3.448, -6.645, -13.404], [-4.308, -0.326, -12.074], [-4.21, -4.432, -12.081], [-8.528, 3.703, -12.094], [-8.61, -4.312, -11.942], [-8.387, 0.807, -11.96], [-10.548, 0.022, -10.581], [-6.37, -4.282, -10.543], [-2.152, 0.04, -10.593], [-6.359, 0.017, -10.46], [-10.724, -4.296, -10.416], [-6.348, 2.101, -8.893], [-10.606, -2.098, -8.981], [-6.388, -6.379, -8.958], [-6.371, -2.146, -8.961], [-2.148, -2.104, -8.992], [-8.495, -6.372, -7.501], [-8.495, -2.124, -7.501], [-4.247, -6.372, -7.501], [-4.247, -2.124, -7.501], [-8.495, 2.124, -7.501], [-8.495, -4.248, -6.048], [-8.495, 0.0, -6.048], [-4.247, -4.248, -6.048], [-4.247, 0.0, -6.048], [0.0, 0.0, -6.048], [-10.618, -4.248, -4.501], [-10.618, 0.0, -4.501], [-6.371, -4.248, -4.501], [-6.371, 0.0, -4.501], [-2.124, 0.0, -4.501], [-6.371, 2.124, -2.952], [-10.618, -2.124, -2.952], [-6.371, -6.372, -2.952], [-6.371, -2.124, -2.952], [-2.124, -2.124, -2.952], [-8.495, -6.372, -1.5], [-8.495, -2.124, -1.5], [-4.247, -6.372, -1.5], [-4.247, -2.124, -1.5], [-8.495, 2.124, -1.5], [-8.495, -4.248, -0.047], [-8.495, 0.0, -0.047], [-4.247, -4.248, -0.047], [-4.247, 0.0, -0.047], [0.0, 0.0, -0.047], [-10.618, -4.248, 1.5], [-10.618, 0.0, 1.5], [-6.371, -4.248, 1.5], [-6.371, 0.0, 1.5], [-2.124, 0.0, 1.5], [-6.371, 2.124, 3.048], [-10.618, -2.124, 3.048], [-6.371, -6.372, 3.048], [-6.371, -2.124, 3.048], [-2.124, -2.124, 3.048], [-8.495, -6.372, 4.501], [-8.495, -2.124, 4.501], [-4.247, -6.372, 4.501], [-4.247, -2.124, 4.501], [-8.495, 2.124, 4.501], [-8.495, -4.248, 5.954], [-8.495, 0.0, 5.954], [-4.247, -4.248, 5.954], [-4.247, 0.0, 5.954], [0.0, 0.0, 5.954], [-10.618, -4.248, 7.501], [-10.618, 0.0, 7.501], [-6.371, -4.248, 7.501], [-6.371, 0.0, 7.501], [-2.124, 0.0, 7.501], [-6.42, 2.12, 9.07], [-10.589, -2.139, 9.098], [-6.41, -6.403, 9.002], [-6.393, -2.085, 9.052], [-2.078, -2.113, 9.047], [-4.296, -6.407, 10.42], [-4.226, -2.09, 10.436], [-8.522, -6.396, 10.484], [-8.51, 2.159, 10.629], [-8.458, -2.147, 10.615], [-3.895, -0.012, 11.881], [-7.61, -4.343, 11.784], [-4.739, -4.232, 11.808], [-8.679, -0.002, 12.062], [-4.228, -8.392, 12.058], [-11.01, -0.598, 13.365], [-10.875, -2.982, 13.692], [-2.08, 0.013, 13.78], [-7.172, 0.738, 14.168], [-8.1, -5.213, 14.257], [-4.772, -2.592, 14.214], [-4.999, -5.609, 15.648], [-7.735, -2.224, 15.638], [-1.703, -3.013, 15.728], [-11.09, -4.783, 15.867], [-6.36, -3.916, 15.838], [-3.397, -4.218, 15.808], [-8.894, -0.467, 15.862], [-6.728, -6.797, 15.825], [-9.307, -3.545, 15.829], [-4.278, 0.345, 15.912], [-6.049, -1.016, 15.865], [-5.515, 2.025, 15.934], [-3.008, -1.304, 15.901], [-8.436, 2.326, 15.918], [-3.708, -7.256, 15.97], [-10.698, -1.836, 17.672], [-1.268, -0.101, 17.651], [-4.668, -2.633, 17.681], [-8.117, -5.221, 17.696], [-7.658, -2.189, 17.729], [-7.288, 0.733, 17.684], [-5.154, -5.593, 17.738], [-1.704, -3.044, 17.786], [-11.061, -4.798, 17.904], [-4.265, 0.346, 17.933], [-5.974, -0.933, 17.921], [-6.805, -6.892, 17.909], [-9.343, -3.477, 17.897], [-3.419, -4.336, 17.907], [-8.528, 2.467, 17.992], [-8.071, -5.171, 19.798], [-7.246, 0.769, 19.792], [-10.63, -1.775, 19.789], [-1.284, -0.082, 19.765], [-4.682, -2.63, 19.786], [-5.537, 2.027, 19.849], [-8.922, -0.513, 19.877], [-3.84, -7.306, 19.816], [-2.992, -1.339, 19.845], [-6.374, -3.91, 19.867], [-9.349, -3.469, 19.991], [-8.483, 2.494, 20.063], [-3.394, -4.321, 20.004], [-6.82, -6.889, 20.009], [-5.931, -0.914, 20.029], [-11.038, -4.727, 21.692], [-1.715, -3.067, 21.726], [-5.085, -5.579, 21.693], [-4.251, 0.349, 21.708], [-7.651, -2.209, 21.722], [-10.645, -1.755, 21.894], [-1.296, -0.077, 21.875], [-4.68, -2.634, 21.897], [-8.093, -5.156, 21.907], [-7.22, 0.76, 21.902], [-8.92, -0.512, 21.981], [-3.831, -7.294, 21.936], [-2.982, -1.353, 21.957], [-6.381, -3.909, 21.975], [-5.528, 2.054, 21.953], [-7.66, -2.22, 23.82], [-11.05, -4.744, 23.794], [-1.708, -3.057, 23.819], [-5.106, -5.609, 23.784], [-4.257, 0.352, 23.82], [-9.344, -3.488, 23.923], [-8.494, 2.476, 23.86], [-3.405, -4.33, 23.803], [-6.806, -6.865, 23.903], [-5.957, -0.93, 23.832], [-8.939, -0.52, 24.066], [-3.836, -7.305, 24.039], [-3.003, -1.366, 24.059], [-6.406, -3.93, 24.064], [-5.524, 2.055, 24.052], [-10.66, -1.8, 25.761], [-1.306, -0.112, 25.736], [-4.693, -2.632, 25.733], [-8.099, -5.194, 25.777], [-7.254, 0.744, 25.71], [-1.678, -3.032, 25.924], [-5.109, -5.603, 25.894], [-4.232, 0.366, 25.935], [-7.644, -2.209, 25.935], [-11.028, -4.747, 25.914], [-8.479, 2.481, 25.969], [-3.406, -4.326, 25.895], [-6.793, -6.871, 26.01], [-5.958, -0.917, 25.929], [-9.34, -3.486, 26.048]]}}], "notes_on_the_results": {"notes": ["in cells 1 and 2 the two interfaces together are rich in the semiconductor's anions, as the search could choose among a face's endings and add atoms; a real contact with fewer to draw on could have another barrier", "at electron barriers under 0.10 eV the Fermi level is inside r²SCAN's own conduction band, whose electrons may hold the barrier up", "the search could add or remove atoms at the chemical potentials given, as if from a reservoir, and the interface energy includes what that gained; had the two crystals been their only source, with pure elements left over or the alloy's proportions shifted, the same cells would give 0.95 J/m², or less if those elements reacted in turn", "the learned potential has this contact's own cell up to 4% from r²SCAN's, so its choice of cells, and the strain energy that the interface energy rests on, are less sure", "along (001) this ordered alloy is a stack of pure planes, and the search tried only three of each face's four endings, so which parent compound's layer meets the contact, and a surplus of up to a plane, may come from that limit or from only a slight preference"]}, "run_times": ["structure search with the learned potential PET-MAD, 3 runs (86 to 217 atoms): 472 to 873 s each on 16 vCPUs (AMD EPYC).", "r²SCAN relaxation in our DFT code (86 atoms): 168 s on 16 vCPUs (AMD EPYC).", "r²SCAN single point in our DFT code (86 atoms): 135 s on 16 vCPUs (AMD EPYC).", "r²SCAN relaxation in our DFT code (217 atoms): 474 s on 60 vCPUs (AMD EPYC).", "r²SCAN single point in our DFT code (217 atoms): 461 s on 60 vCPUs (AMD EPYC)."]}